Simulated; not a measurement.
{"material": "amorphous Sb₂₆Ge₁₂S₄₉Se₁₃", "nominal_atomic_percent": {"Ge": 12.0, "S": 49.0, "Sb": 26.0, "Se": 13.0}, "how_its_cells_were_made": "A learned potential (a NEP) cooled 6 melts of about 100 atoms (starting temperature 1200 K) at 0.7 K/ps, under 0.3 GPa, and another, PET-MAD, annealed them. VASP, in r²SCAN+rVV10 without spin, then relaxed each glass's atoms and volume at 0 K. The melts were cooled under a load, which was chosen to bring six trial glasses near their measured densities. So fast a quench leaves more disorder than a real glass has, and the composition may really crystallise or unmix.", "cell": "Number 2 of 6. One cell's values scatter about the glass's.", "atoms_in_the_cell": {"Ge": 12, "S": 49, "Sb": 26, "Se": 13}, "structure": {"method": "A learned potential's quench, last relaxed in r²SCAN+rVV10 by our DFT code.", "cubic_cell_side_angstrom": 14.119, "positions_angstrom": {"Ge": [[2.92, 6.36, 2.44], [8.15, 8.48, 0.2], [12.82, 1.09, 8.57], [2.63, 9.11, 4.93], [9.73, 0.28, 13.96], [0.93, 9.16, 12.3], [8.21, 6.67, 11.33], [11.16, 5.97, 3.7], [10.66, 2.93, 2.22], [6.48, 13.09, 9.65], [6.22, 7.44, 8.63], [1.67, 0.75, 1.43]], "S": [[6.85, 9.9, 1.35], [12.89, 5.27, 4.98], [11.43, 1.49, 0.7], [0.28, 2.41, 2.65], [7.01, 5.01, 12.19], [8.35, 13.25, 1.14], [0.81, 6.41, 1.78], [5.78, 9.49, 9.32], [1.43, 12.81, 6.55], [0.28, 12.99, 3.55], [11.95, 14.09, 6.93], [4.61, 6.06, 9.33], [6.94, 1.19, 9.43], [3.03, 6.91, 4.61], [12.49, 11.05, 1.78], [13.65, 10.89, 12.46], [7.25, 8.54, 12.22], [2.99, 9.48, 7.09], [10.52, 10.37, 6.81], [8.76, 1.71, 6.19], [4.52, 7.27, 1.21], [13.73, 3.96, 13.33], [6.17, 7.38, 6.46], [3.41, 0.75, 10.67], [11.51, 4.95, 1.72], [10.78, 9.68, 10.49], [2.8, 1.39, 4.81], [8.45, 2.99, 2.32], [2.13, 9.15, 0.05], [7.67, 11.56, 4.43], [11.4, 2.1, 4.13], [2.69, 12.47, 12.69], [14.05, 14.11, 0.01], [2.66, 2.2, 13.89], [8.3, 6.83, 9.15], [0.5, 9.4, 4.48], [11.52, 5.8, 8.34], [0.83, 6.18, 7.81], [3.64, 4.25, 2.55], [13.99, 2.79, 7.69], [10.05, 9.58, 14.0], [8.36, 11.88, 9.27], [8.2, 6.59, 1.28], [9.4, 5.3, 4.86], [6.84, 4.11, 7.04], [13.88, 13.82, 9.99], [10.84, 12.85, 4.13], [10.77, 13.12, 12.39], [3.8, 2.73, 7.95]], "Sb": [[13.67, 11.52, 5.5], [4.62, 13.64, 4.01], [6.2, 1.76, 6.99], [11.47, 11.41, 8.84], [9.01, 10.96, 11.57], [12.9, 7.06, 6.78], [0.29, 0.83, 4.92], [4.42, 2.96, 10.3], [4.61, 5.11, 7.04], [10.68, 3.52, 6.05], [8.28, 1.0, 3.79], [5.8, 8.35, 3.02], [1.36, 5.65, 13.49], [8.93, 4.79, 13.75], [9.68, 0.53, 10.56], [0.55, 11.79, 0.45], [1.32, 12.18, 8.98], [13.6, 4.71, 9.28], [12.12, 8.78, 1.12], [3.94, 10.31, 12.83], [5.36, 10.22, 7.02], [4.38, 0.2, 12.92], [0.94, 2.22, 12.11], [1.86, 3.62, 4.07], [9.38, 12.45, 6.08], [9.43, 11.45, 2.66]], "Se": [[11.5, 2.33, 10.18], [4.17, 13.1, 1.67], [13.82, 7.16, 12.14], [4.07, 10.27, 3.47], [13.76, 10.21, 8.44], [4.79, 12.67, 8.08], [8.41, 1.66, 12.55], [6.19, 12.46, 11.88], [2.13, 4.21, 10.78], [10.36, 6.25, 12.16], [5.82, 1.83, 3.79], [2.72, 9.32, 10.74], [11.06, 8.31, 3.48]]}}, "density": {"method": "The volume that VASP's r²SCAN+rVV10 gave after the learned potential's quench.", "known_error": "It was about 4% under the measured density in 32 chalcogenide glasses and films.", "g_per_cm3": 3.91}, "thermal_conductivity": {"method": "Calculated by the harmonic theory of Allen and Feldman, in r²SCAN+rVV10 without spin, by our plane-wave PAW DFT code. That relaxed the cell's atoms again at its volume, to 0.003 eV/Å, and found its force constants by perturbation theory, at 300 eV and Γ. They were interpolated to 4×4×4 wavevectors, with the long-ranged forces of the Born charges. A mode's diffusivity sums its couplings to the others by the heat flux, and we gave that sum's delta function a Gaussian's standard deviation of 0.48 meV, which is four spacings of the lower half of the modes. The modes have Bose–Einstein statistics, and the structure is frozen at every temperature. Anharmonicity, the long free paths of sound waves, any electrons' heat and a film's interfaces are left out.", "known_error": "It usually reads low, and it failed its check on changes. For about 35 chalcogenide glasses and films at room temperature, it gave a median of about 0.75 of the measured value, and 0.6 to 1.15 for eight in ten. Most bulk selenides read about 0.7, as did Ge₂Sb₂Te₅, the best-measured film, while one laboratory's films and two Te-rich glasses mostly read high. It followed the changes among bulk Ge–Ga–Se glasses, but among like tellurides it did worse than assuming none. Other temperatures are unchecked, and many such glasses soften or crystallise below 600 K.", "cautions": ["Some of these results are doubtful; see the notes after them."], "at_300_k_w_per_m_k": 0.187, "along_x_y_and_z_at_300_k_w_per_m_k": [0.159, 0.219, 0.183], "by_temperature_w_per_m_k": {"100 K": 0.156, "150 K": 0.172, "200 K": 0.18, "250 K": 0.185, "300 K": 0.187, "400 K": 0.19, "500 K": 0.191, "600 K": 0.192}, "notes_on_the_results": {"cautions": ["In this cell, some interpolated modes away from Γ are imaginary, and are left out."]}}, "dielectric_response": {"method": "Perturbation theory in r²SCAN+rVV10 by our DFT code, on one shifted k-point, with the ions' part from the harmonic modes at Γ. One soft mode can dominate that part in a cell.", "known_error": "These weren't checked against measurements, and defect levels in a quenched cell's gap can inflate them. In 99 chalcogenide cells the electronic constant was a median 6% above that of a method in VASP, and the static one 9%. In this cell, the program warned that the k-points may be too few for this response.", "electronic_dielectric_constant": 7.11, "static_dielectric_constant": 19.8, "mean_born_charges_e": {"Ge": 2.75, "S": -1.89, "Sb": 3.14, "Se": -1.68}}, "run_times": ["r²SCAN+rVV10 relaxation, perturbation theory with a field and Allen–Feldman sums in our DFT code (100 atoms): 744 s on 16 vCPUs (AMD EPYC)."]}